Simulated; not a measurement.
{"formula": "V3W3B8", "space_group": "Pmm2", "property": "plasma frequency and Fermi velocity", "method": {"name": "r²SCAN", "program": "The DFT code and BoltzTraP2 26.3.1", "known_error": "In our tests on 28 metals, its plasma frequencies missed the measured ones by 13% in the median and were mostly too high, most of all in the magnets Fe and FeSn, at 1.7 and 2.6 times the measured."}, "notes": ["BoltzTraP2 interpolated the bands from 2535 irreducible k-points. The sums over the Fermi surface are at 300 K, without spin–orbit coupling. The plasma frequency is Drude's, unscreened. All electrons are taken to have one mean free path λ, which isn't calculated. Correlations that make electrons heavier are left out.", "These are the figures of the magnetic order that is given, and can change much with that order."], "caution": "The crystal's structure or ground state is in some doubt; see the notes after the results.", "values": {"plasma_frequency_eV": 4.19, "rms_fermi_velocity_1e5_m_per_s": 4.48, "resistivity_times_mean_free_path_1e-16_ohm_m2": 13.8, "lowest_plasma_frequency_eV": 4.15, "highest_plasma_frequency_eV": 4.22, "resistivity_times_mean_free_path_along_best_axis_1e-16_ohm_m2": 13.2, "resistivity_times_mean_free_path_along_worst_axis_1e-16_ohm_m2": 14.3}, "structure": {"cell": {"a": 3.032, "b": 3.098, "c": 13.535}, "sites": [["V", "1a", 0, 0, 0], ["V", "1b", 0, 0.5, 0.3127], ["V", "1c", 0.5, 0, 0.8184], ["W", "1a", 0, 0, 0.6319], ["W", "1d", 0.5, 0.5, 0.1245], ["W", "1d", 0.5, 0.5, 0.5002], ["B", "1a", 0, 0, 0.1787], ["B", "1a", 0, 0, 0.445], ["B", "1b", 0, 0.5, 0.7564], ["B", "1b", 0, 0.5, 0.8831], ["B", "1c", 0.5, 0, 0.2491], ["B", "1c", 0.5, 0, 0.3756], ["B", "1d", 0.5, 0.5, 0.687], ["B", "1d", 0.5, 0.5, 0.951]], "relaxed_in": "r²SCAN", "starting_structure": "a calculated one, made by putting other elements into a structure from the Materials Project or the Crystallography Open Database and relaxing it with the learned potential PET-OMat"}, "ground_state": {"method": "r²SCAN", "program": "dft", "energy_above_hull_meV_per_atom": 22, "magnetic_order": "antiferromagnetic", "kind_of_order_is_decided_in_this_method": false}, "notes_on_the_results": {"notes": ["The plasma frequency is 4.22 eV along b, 4.20 along c and 4.15 along a, with a root mean square of 4.19. On their own k-mesh, these sums have 0.30 states per eV and atom at the Fermi level.", "The resistivity times λ is 13.2 × 10⁻¹⁶ Ω m² along a, 14.0 along b and 14.3 along c, with a harmonic mean of 13.8.", "The remaining notes are on the crystal's structure and ground state.", "The magnetic order is undecided, since the lowest states are too close to rank with confidence. Only some starts reach its moments, and DFT often gives such a metal moments that the real one lacks, so this one's may not be real."]}, "run_times": {"this_property": ["r²SCAN single point with band energies, 15 runs (28 atoms, 384 k-points, spin-polarised): from 72 s (bands at 68 k-points) to 3.3 min (bands at 423 k-points) on 16 vCPUs (AMD EPYC), summing to 39 min.", "BoltzTraP2, band interpolation and Boltzmann transport, 5 runs (28 atoms, 26 bands): from 4 s (68 irreducible k-points) to 51 s (2,535 irreducible k-points) on 4 vCPUs (AMD EPYC), summing to 85 s.", "Together these used 11 vCPU-hours."]}}